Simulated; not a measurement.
{"formula": "Cs5AmO6", "space_group": "C2/m", "property": "magnetic ordering temperature, exchange couplings and magnons", "method": {"name": "r²SCAN fit to collinear orders' energies, with a classical Monte Carlo", "program": "The DFT code and UppASD 6.0.2", "known_error": "Our tests had too few crystals with such spins to give its error."}, "notes": ["These values belong to the calculated collinear order, which may well not be the real one, and another order would have others.", "The couplings are from the energies of collinear orders, with the relaxed crystal held. 10 runs were made, in cells of up to 24 atoms. The k-meshes have 32 to 45 points.", "The Curie–Weiss temperature is much rougher than an ordering temperature, and can have the wrong sign where couplings compete.", "With the same couplings, quantum spins S would have mean-field and Curie–Weiss temperatures (S + 1)/S times as large as these classical ones.", "The remaining notes are on the crystal's structure and ground state.", "Nearly all the compounds of Am from which the hull is built are copies of like elements' compounds, so a missing competing phase is likelier than usual.", "A partly filled 5f shell has several states in r²SCAN, and a calculation can end in one that is up to 0.1 eV per atom above the lowest, with another gap and another ranking of the magnetic orders. In our tests against measurement, r²SCAN bound trivalent americium too weakly, by about 0.8 eV for each Am atom, and tetravalent by 0.4. So it can make americium divalent where it really isn't.", "r²SCAN puts the filled 5f levels of americium too high and the empty ones too low, so the real gap may be much wider than r²SCAN's, as it was by 1.5 to 2 eV in our tests of three dioxides.", "r²SCAN can choose the wrong magnetic order, or give one to a crystal that really has none."], "caution": "The crystal's structure or ground state is in some doubt; see the notes after the results.", "values": {"curie_temperature_K": null}, "structure": {"cell": {"a": 7.108, "b": 12.308, "c": 6.861, "beta": 109.79}, "sites": [["Cs", "2a", 0, 0, 0], ["Cs", "4g", 0, 0.335, 0], ["Cs", "4h", 0, 0.1664, 0.5], ["Am", "2d", 0, 0.5, 0.5], ["O", "4i", 0.3304, 0, 0.6898], ["O", "8j", 0.1769, 0.3849, 0.682]], "relaxed_in": "r²SCAN", "starting_structure": "a guess, made by putting other elements into another crystal's structure, with its cell estimated from like compounds, by learned potentials and a fit to DFT's volumes"}, "ground_state": {"method": "r²SCAN", "program": "dft", "energy_above_hull_meV_per_atom": 0, "magnetic_order": "ferromagnetic", "kind_of_order_is_decided_in_this_method": false}, "notes_on_the_results": {"notes": ["Because of the f moments of Am, none of the figures below is given as a value.", "They are fitted to E = −Σ J e·e over pairs of unit vectors, so a positive J favours parallel spins. There are 5 couplings, out to 9.0 Å, which take in those of longer bonds. They have as many terms as there are energies, so nothing tests the fit. The spins are Am 2.0 μB, by the orders' net moments. Spin–orbit coupling is left out, and the functional describes the f moments of Am badly, so what follows may be far from the truth.", "The chief couplings in meV, each with the first atom's number of such neighbours: Am–Am +0.23 (2 at 6.86 Å), +0.24 (4 at 7.11 Å), +0.19 (2 at 7.11 Å), +0.01 (2 at 8.04 Å), +0.03 (4 at 9.00 Å).", "All of one atom's couplings add up to: Am +1.94 meV.", "In the model this order is stable against every small turn, so no spiral, canting or other order lies lower.", "In a classical Monte Carlo (UppASD) it orders at 5.8 K, against 7.5 K in mean field. The Curie–Weiss temperature is +7.5 K for these classical spins.", "Magnons, by UppASD's linear spin-wave theory without anisotropy: their band is 3.0 meV wide, and the stiffness D of ħω = Dq² is 16 meV Å², the geometric mean of three principal values that run from 11 to 20. That is an exchange stiffness A of 0.05 pJ/m.", "The remaining notes are on the crystal's structure and ground state.", "The ground state's moments on americium are the spins alone, without the orbital moments that spin–orbit coupling brings. The real moments on americium, and their order, may be quite different, or they may vanish.", "The magnetic order is undecided, since the lowest states are too close to rank with confidence.", "The gap depends on the order: in r²SCAN and on the same k-points, another state, with opposed spins and no net moment, has a gap that is 0.08 eV wider.", "Spin–orbit coupling takes the ground state's largest spin moment from 2.48 to 0.23 μB."]}, "run_times": {"this_property": ["r²SCAN single point, 10 runs (24 atoms, spin-polarised): from 23 s (45 k-points) to 74 s (40 k-points) on 16 vCPUs, summing to 6.9 min.", "UppASD, classical Heisenberg Monte Carlo temperature scan with the model's ground state and spin waves (1 spin and 7 couplings per cell, supercells of some thousands of spins): 16 s on 16 vCPUs (Intel Xeon).", "Together these used 1.9 vCPU-hours."]}}